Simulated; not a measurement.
{"formula": "Cs2LiAlBr6", "space_group": "Fm-3m", "property": "relaxed structure and formation energy", "method": {"name": "r²SCAN+rVV10", "program": "dft"}, "notes": ["A learned potential took the relaxation's first steps, and DFT finished it. No distortion of lower symmetry was looked for, except any that an order of spins or orbitals brings, so the crystal may be unstable against one.", "The hull is built from a list of measured and predicted phases of these elements, in the same method. Most of those were relaxed by a learned potential and then loosely by DFT, which in a few left the potential's cell as it was.", "The formation energy is relative to bcc Cs, bcc Li, fcc Al and solid Br₂.", "Our list of phases has no other structure of this formula, so none was compared.", "The gap of a halide in r²SCAN+rVV10 is typically 25 to 35% too narrow, by our tests."], "values": {"formation_energy_eV_per_atom": -1.709, "energy_above_hull_meV_per_atom": 31, "cohesive_energy_eV_per_atom": 3.29, "band_gap_eV": 3.08, "gap_is_direct": true, "least_direct_gap_eV": 3.08, "density_g_per_cm3": 4.37, "volume_Å3_per_atom": 29.58, "magnetic_order": "none", "dimensions_of_bonding": 3, "is_polar": false, "nearest_neighbours_Å": {"Al–Br": 2.52, "Li–Br": 2.77, "Cs–Br": 3.74}, "neighbours": {"Cs": "12 Br at 3.74 Å [CsBr₁₂ cuboctahedron]", "Li": "6 Br at 2.77 Å [LiBr₆ octahedron]", "Al": "6 Br at 2.52 Å [AlBr₆ octahedron]", "Br": "1 Al at 2.52 Å, 1 Li at 2.77 Å and 4 Cs at 3.74 Å"}, "lowest_mixture_of_other_formulas": [{"formula": "CsAlBr4", "space_group": "P2_12_12_1", "share_of_atoms": 0.6, "formation_energy_eV_per_atom": -1.634, "structure_is_by_analogy": true}, {"formula": "Cs3Li2Br5", "space_group": "Imm2", "share_of_atoms": 0.333, "formation_energy_eV_per_atom": -1.931, "structure_is_from": "the Materials Project"}, {"formula": "LiBr", "space_group": "Fm-3m", "share_of_atoms": 0.067, "formation_energy_eV_per_atom": -1.736, "structure_is_from": "the Materials Project"}], "energy_above_that_mixture_meV_per_atom": 31}, "structure": {"cell": {"a": 10.577}, "sites": [["Cs", "8c", 0.25, 0.25, 0.25], ["Li", "4a", 0, 0, 0], ["Al", "4b", 0.5, 0.5, 0.5], ["Br", "24e", 0.2618, 0, 0]], "relaxed_in": "r²SCAN+rVV10", "before_relaxation": {"source": "a calculated one from the Alexandria database", "space_group": "Fm-3m", "cell": {"a": 10.826}, "sites": [["Cs", "8c", 0.25, 0.25, 0.25], ["Li", "4a", 0, 0, 0], ["Al", "4b", 0.5, 0.5, 0.5], ["Br", "24e", 0.2644, 0, 0]]}}, "notes_on_the_results": {"notes": ["Through its 6 Br, Li shares corners with 6 Al. Through its 6 Br, Al shares corners with 6 Li. That count leaves out Cs.", "The CsAlBr₄ in the mixture lies 5 meV per atom below a measured form, which is in space group Pnma (COD 1557179).", "No moments survive from a start with parallel spins.", "The band gap is direct, at Γ."], "on_the_method": {"known_error": "On compounds with a large volume per atom in our tests, it missed measured formation enthalpies by 0.06 eV per atom and volumes by 1.7% on average. Its competing phases and elements may have used any of our builds. Put on one zero, their energies agreed within 0.13 meV per atom in nine of ten, but about one magnetic run in fifty ended in another state."}}, "run_times": {"relaxation_and_ground_state": ["The learned potential PET-MAD, first guess at the structure, which DFT may not use (10 atoms): 10 s on 4 vCPUs (AMD EPYC).", "r²SCAN+rVV10 single point, 2 runs (10 atoms): 5 s (5×5×5 k-mesh) and 9 s (3×3×3 k-mesh, spin-polarised) on 4 vCPUs (Intel Xeon).", "r²SCAN+rVV10 relaxation (10 atoms, 3×3×3 k-mesh, 4 steps): 8 s on 4 vCPUs (Intel Xeon).", "r²SCAN+rVV10 single point with band energies, 2 runs (10 atoms, 3×3×3 k-mesh): 4 s (bands at 2 k-points) and 6 s (bands at 20 k-points) on 4 vCPUs (Intel Xeon).", "Together these used 2.8 vCPU-minutes."]}}